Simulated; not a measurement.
{"formula": "MoRh4Ir", "space_group": "Cmmm", "property": "optical response and colour of a metal", "method": {"name": "r²SCAN", "program": "dft", "known_error": "In our tests on 21 metals, its reflectance near 633 nm missed the measured one by 4 percentage points in the median, but by 19 to 28 in copper, TiN and AuAl₂, and in an earlier test by 38 in VN."}, "notes": ["The spectrum is that of independent particles, without local fields or spin–orbit coupling. The free electrons' damping isn't calculated, but taken as 0.1 eV. The transitions between bands are smeared by 0.1 eV, and their lifetimes, which would smooth peaks and dips, are left out.", "A reflectance is a flat surface's at normal incidence, and the colour is that of its mirror reflection in daylight. They and ε are means over polarisations. The film is free-standing and has that mean ε, and the sunlight is AM1.5G. The sphere is far smaller than the wavelength, and a value for a range is a mean over photon energy.", "The lowest plasmon is taken as the first energy at which ε₁ rises through zero with an ε₂ under 2, or under 5 if that zero is sharp. The strongest peak of energy loss can lie far higher. Over 8 eV ε₁ often grazes zero, so the plasmon can be many eV wide, and another zero could have counted. Its energy hasn't been tested against measurement."], "values": {"unscreened_plasma_energy_of_free_electrons_eV": 5.6, "least_unscreened_plasma_energy_over_polarisations_eV": 4.79, "polarisation_of_plasmon_and_onset": "along c", "lowest_plasmon_eV": 9.65, "interband_onset_eV": null, "reflectance_percent": {"450 nm": 72, "550 nm": 75, "633 nm": 76, "650 nm": 76}, "permittivity_at_633_nm": {"ε1": -26, "ε2": 49}, "interband_ε2": {"0.5 eV": 154, "0.75 eV": 121, "1 eV": 101, "1.25 eV": 86, "1.5 eV": 70, "2 eV": 47, "3 eV": 25, "5 eV": 5.5}, "plasmonic_quality_−ε1/ε2_at_633_nm": 0.53, "colour_CIELAB": {"L*": 89, "a*": 0, "b*": 2, "C*": 2}, "sunlight_absorbed_by_an_opaque_piece_percent": 24, "daylight_through_a_10_nm_film_percent": 8, "width_of_hyperbolic_range_eV": 0.0, "absorption_of_a_small_sphere_in_water_um2_per_um3": {"400 to 700 nm": 6.4, "700 to 1350 nm": 1.8}, "mean_interband_ε2_from_800_to_2500_nm": 102}, "structure": {"cell": {"a": 3.835, "b": 11.429, "c": 3.849}, "sites": [["Mo", "2a", 0, 0, 0], ["Rh", "4i", 0, 0.3392, 0], ["Rh", "4j", 0, 0.1642, 0.5], ["Ir", "2c", 0.5, 0, 0.5]], "relaxed_in": "r²SCAN", "starting_structure": "a calculated one from the Alexandria database"}, "ground_state": {"method": "r²SCAN", "program": "dft", "energy_above_hull_meV_per_atom": 7, "magnetic_order": "none"}, "notes_on_the_results": {"notes": ["The free electrons' plasma energy is 5.60 eV (5.8 along a, 4.8 along b and 6.2 along c). The plasmon is given for light polarised along c, where the crystal conducts best. With the transitions between bands, the lowest plasmon lies at 9.65 eV, where that polarisation's ε₁ rises through zero and ε₂, with the free electrons' part, is 1.7.", "For light polarised along c, the ε₂ of the transitions between bands is already over 1 at 0.3 eV, the lowest energy that is looked at, so no onset is given. A clear window, in which it stays under 1 just above the plasmon, is looked for only where the plasmon lies under 5 eV.", "The absorption of a small sphere of it in water has no strong, clear peak between 0.5 and 5 eV, but rises to 53 μm² per μm³ by 5 eV. The sphere's plasmon needs ε₁ near −3.5 and a small ε₂.", "From 0.44 eV to 0.90 eV, ε₁ is negative for one polarisation and positive for another. But to count as hyperbolic it has to be larger in size than ε₂ in both, and no such range is 0.05 eV wide. Within that stretch it comes nearest at 0.64 eV, where ε is −52 + 138i along a, 31 + 150i along b and −63 + 122i along c."]}, "run_times": {"this_property": ["r²SCAN single point with independent-particle optics (6 atoms, 672 k-points, 336-point k-mesh for the optics, 109 bands, k·p interpolation between the k-points): 68 s on 4 vCPUs (AMD EPYC)."]}}